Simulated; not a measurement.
{"formula": "K2Co3Se4", "space_group": "Fmmm", "property": "magnetic ground state among collinear orders", "method": {"name": "r²SCAN", "program": "dft", "known_error": "On insulators without a U in our tests, it told rightly whether a magnet has a net moment or is an antiferromagnet in 124 of 135, missed measured ordered moments by 0.4 μB on average, and gave an order to 9 of 22 that really have none. Its competing phases and elements may have used any of our builds. Put on one zero, their energies agreed within 0.13 meV per atom in nine of ten, but about one magnetic run in fifty ended in another state."}, "notes": ["The moments are spins alone, and a site's is that within a sphere whose radius is about 0.4 of its atom's shortest bond.", "A label such as Co1 counts that element's sites, in the structure's order."], "caution": "Some of these results are doubtful; see the notes after them.", "values": {"magnetic_order": "antiferromagnetic", "kind_of_order_is_decided_in_this_method": false, "net_moment_μB_per_formula_unit": 0.0, "site_moments_μB": {"Co1": [1.03, -1.03], "Co2": [1.02, -1.02]}, "list_of_orders": [{"order": "the ground state's order (spins opposed in none of the Co1–Co2 pairs at 2.95 Å, none of the Co2–Co2 pairs at 2.96 Å and all at 6.87 Å)", "energy_meV_per_magnetic_atom": -0.4}, {"order": "parallel spins", "energy_meV_per_magnetic_atom": 0}, {"order": "spins opposed in half of the Co1–Co2 pairs at 2.95 Å, none of the Co2–Co2 pairs at 2.96 Å and none at 6.87 Å", "energy_meV_per_magnetic_atom": 34}, {"order": "spins opposed in all of the Co1–Co2 pairs at 2.95 Å, none of the Co2–Co2 pairs at 2.96 Å and all at 6.87 Å", "energy_meV_per_magnetic_atom": 63}]}, "structure": {"cell": {"a": 5.926, "b": 10.195, "c": 13.732}, "sites": [["K", "8i", 0, 0, 0.3495], ["Co", "4a", 0, 0, 0], ["Co", "8e", 0.25, 0.25, 0], ["Se", "16m", 0, 0.1663, 0.1149]], "relaxed_in": "r²SCAN", "starting_structure": "a calculated one from the Alexandria database"}, "ground_state": {"method": "r²SCAN", "program": "dft", "energy_above_hull_meV_per_atom": 72}, "notes_on_the_results": {"notes": ["By their coarse meshes of k-points, the list's energies can be several meV off.", "The crystal lies 72 meV per atom above another structure of this formula, one from our own calculations in space group Ibam.", "The magnetic order is undecided, since the lowest states are too close to rank with confidence. One of them has a net moment of 3.0 μB per formula unit, and the values are for another. Spins are parallel out to 5.93 Å, and opposed in all of the Co2–Co2 pairs at 6.87 Å and in all of the Co1–Co2 pairs at 7.47 Å. The spins form alternating (001) layers, 6.9 Å apart.", "This is the lowest state found from 12 collinear starts. The list's distances and energies, per Co, are from rougher runs with fewer k-points, on the structure relaxed from parallel spins. With the full k-points, and relaxed only where that promised a gain, this state lies 0.4 meV per Co below parallel spins. Relaxing this order promised next to no gain, so its structure is the one to which the parallel start relaxed. The gap depends on the order: in r²SCAN and on the same k-points, another state, with a net moment of 3.0 μB per formula unit, has a gap that is 0.19 eV narrower. The list leaves out further states, from +34 up.", "Without a U, the gap in r²SCAN of a compound with moments on an open d shell can be several times too narrow."]}}